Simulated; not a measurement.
{"formula": "RbAgBiBr6", "space_group": "C2", "property": "orbital make-up of the electronic states", "method": {"name": "r²SCAN+rVV10, with Löwdin's projections of the states", "program": "our DFT code", "known_error": "In our tests on 61 crystals, our DFT code and VASP agreed within 0.05 eV on a centre and 1 point on a share nine times in ten, but another choice of orbitals often changes a share by 10 to 60% of itself, and typically moves a centre by 0.1 eV, or by 0.3 for an early metal's d and 0.7 for a metal's p."}, "notes": ["Our DFT code projects the states on free atoms' orbitals, made orthogonal by Löwdin's method, and our own script averages over energy, so counts and shares are approximate.", "A shell's centre is the mean energy of the middle 80% of its filled states, over all its element's atoms, and its marks are the means around their 10% and 90% points. Its count includes its share of the bonds, so a formally empty shell has one too.", "Energies are from the valence-band top, and states are counted down to −12 eV, or −17 for Rb 4p, Bi 6s, Bi 6p and Br 4p. A shell may have gaps between its marks, so its centre is a mean and needn't be a level. Weight in a distant band can pull a mark far out, and the centre too.", "The shares of the highest filled and the lowest empty state are means over any states that are degenerate with them. Those within 0.3 eV can differ, since a flatter band nearby can outweigh that state.", "The rest of the states lies in shells that aren't named, such as most elements' outer s, or in no orbital, as between the atoms. Most metals' empty p shells aren't projected on, so their neighbours' counts and shares take in part of that weight.", "These states are calculated without spin–orbit coupling, which would split Bi 6p, Br 4p and Rb 4p.", "The remaining notes are on the crystal's structure and ground state.", "Without a U, the gap in r²SCAN+rVV10 of a compound with moments on an open d shell can be several times too narrow.", "r²SCAN+rVV10 can choose the wrong magnetic order, or give one to a crystal that really has none."], "values": {"filled_shells": {"Rb 4p": {"electrons_per_atom": 6.0, "centre_eV": -9.47, "lower_mark_eV": -9.6, "upper_mark_eV": -9.4}, "Ag 4d": {"electrons_per_atom": 9.6, "centre_eV": -3.24, "lower_mark_eV": -4.2, "upper_mark_eV": -1.3}, "Bi 6s": {"electrons_per_atom": 2.0, "centre_eV": -9.44, "lower_mark_eV": -12.7, "upper_mark_eV": -2.8}, "Bi 6p": {"electrons_per_atom": 2.0, "centre_eV": null, "lower_mark_eV": null, "upper_mark_eV": -2.3}, "Br 4p": {"electrons_per_atom": 5.4, "centre_eV": -1.66, "lower_mark_eV": -3.6, "upper_mark_eV": -0.5}}, "shares_within_0.3_eV_of_the_valence_band_top_percent": {"Br 4p": 78, "Ag 4d": 18, "Bi 6s": 3, "the rest": 1}, "shares_within_0.3_eV_of_the_conduction_band_bottom_percent": {"Br 4p": 68, "Ag 4d": 29, "Bi 6p": 1, "the rest": 2}, "shares_of_the_highest_filled_state_percent": {"Br 4p": 76, "Ag 4d": 22, "Bi 6s": 1, "the rest": 1}, "shares_of_the_lowest_empty_state_percent": {"Br 4p": 67, "Ag 4d": 29, "Bi 6p": 1, "the rest": 3}}, "structure": {"cell": {"a": 7.575, "b": 12.142, "c": 7.152, "beta": 94.93}, "sites": [["Rb", "2a", 0, 0, 0], ["Ag", "2b", 0, 0.3201, 0.5], ["Bi", "2b", 0, 0.6626, 0.5], ["Br", "4c", 0.113, 0.4717, 0.7387], ["Br", "4c", 0.1874, 0.7994, 0.755], ["Br", "4c", 0.184, 0.1715, 0.7003]], "relaxed_in": "r²SCAN+rVV10", "starting_structure": "a calculated one from the Alexandria database"}, "ground_state": {"method": "r²SCAN+rVV10", "program": "our DFT code", "energy_above_hull_meV_per_atom": 61, "magnetic_order": "antiferromagnetic"}, "notes_on_the_results": {"notes": ["Part of Bi 6p lies far down, among the s bands, which pull its lower mark down to −12.7 eV, and can pull its centre too, which comes out at −3.99 eV, so neither is given as a value.", "The highest energy at which Rb 4p holds most of the states is −9.35 eV, and the next band begins 4.65 eV above that."]}, "run_times": {"this_property": ["Our DFT code, r²SCAN+rVV10 single point with density of states (18 atoms, 80 k-points, 288-point k-mesh for the density of states, spin-polarised): 6.1 min on 16 vCPUs (Intel Xeon)."]}}